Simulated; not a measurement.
{"formula": "Ag6CuCl12", "space_group": "P-1", "property": "magnetic ground state among collinear orders", "method": {"name": "r²SCAN+U+rVV10 (U = 3 eV on Cu)", "program": "dft", "known_error": "It can choose the wrong order, or give one to a crystal that really has none, and on three antiferromagnets of divalent Cu in our tests, r²SCAN with a U made the strongest coupling 1.3 to 1.9 times the measured one. Its competing phases and elements may have used any of our builds. Put on one zero, their energies agreed within 0.13 meV per atom in nine of ten, but about one magnetic run in fifty ended in another state."}, "notes": ["The moments are spins alone, and a site's is that within a sphere whose radius is about 0.4 of its atom's shortest bond.", "A label such as Cl1 counts that element's sites, in the structure's order.", "In our tests on five chlorides and bromides, the gap in r²SCAN with a U was up to 1.5 eV too narrow.", "Where Cu is beyond divalent, the gap and the moments can be false: r²SCAN with a U gave both to LaCuO₃, whose films are paramagnetic metals (Wang et al., arXiv:2504.07369, 2025)."], "caution": "Some of these results are doubtful; see the notes after them.", "structure": {"cell": {"a": 6.959, "b": 7.733, "c": 9.301, "alpha": 66.38, "beta": 75.03, "gamma": 79.25}, "sites": [["Ag", "2i", 0.136, 0.7695, 0.6403], ["Ag", "2i", 0.281, 0.4169, 0.4564], ["Ag", "2i", 0.4031, 0.2552, -0.1179], ["Cu", "1a", 0, 0, 0], ["Cl", "2i", 0.0833, 0.1888, 0.1156], ["Cl", "2i", 0.0615, 0.4318, 0.7088], ["Cl", "2i", 0.2123, 0.0965, 0.5259], ["Cl", "2i", 0.325, 0.9337, 0.9166], ["Cl", "2i", 0.3511, 0.7497, 0.3858], ["Cl", "2i", 0.5093, 0.4141, 0.2098]], "relaxed_in": "r²SCAN+U+rVV10 (U = 3 eV on Cu)", "starting_structure": "a calculated one from the Alexandria database"}, "values": {"magnetic_order": "ferromagnetic", "kind_of_order_is_decided_in_this_method": false, "net_moment_μB_per_formula_unit": 1.0, "magnetisation_T": 0.027, "site_moments_μB": {"Cu": 0.55, "Cl1": 0.09, "Cl4": 0.08}, "list_of_orders": [{"order": "spins opposed in none of the Cu–Cu pairs at 6.96 Å, none at 7.73 Å and all at 9.30 Å", "energy_meV_per_magnetic_atom": -0.3}, {"order": "spins opposed in none of the Cu–Cu pairs at 6.96 Å, all at 7.73 Å and all at 9.30 Å", "energy_meV_per_magnetic_atom": -0.1}, {"order": "spins opposed in none of the Cu–Cu pairs at 6.96 Å, all at 7.73 Å and none at 9.30 Å", "energy_meV_per_magnetic_atom": 0.0}, {"order": "parallel spins", "energy_meV_per_magnetic_atom": 0}, {"order": "spins opposed in all of the Cu–Cu pairs at 6.96 Å, none at 7.73 Å and none at 9.30 Å", "energy_meV_per_magnetic_atom": 0.4}]}, "ground_state": {"method": "r²SCAN+U+rVV10", "program": "dft", "energy_above_hull_meV_per_atom": 30}, "notes_on_the_results": {"notes": ["By their coarse meshes of k-points, the list's energies can be several meV off.", "The lowest orders that were compared lie within 1 meV per magnetic atom of each other, so in this method the crystal would order only below about 10 K, if at all, unless other pairs of spins couple more strongly.", "The crystal's relaxation moved far from the starting structure.", "The magnetic order is undecided, since the lowest states are too close to rank with confidence. One of them has opposed spins and no net moment, and the values are for another.", "No state is clearly lower than this one, of those found from 13 collinear starts. The list's distances and energies, per Cu, are from rougher runs with fewer k-points, on the structure relaxed from parallel spins. With the full k-points, and relaxed only where that promised a gain, the best other state lies 0.3 meV per Cu lower. That is so slight that parallel spins are shown by convention. The list leaves out further states, from +0.4 up.", "The electrons with a U may settle in several states, and this is the lowest that a search found in this cell."]}}